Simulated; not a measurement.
{"material": "amorphous Zr₅₈Al₄₂ oxide", "nominal_atomic_percent": {"Al": 15.05, "O": 64.16, "Zr": 20.79}, "how_its_cells_were_made": "The learned potential PET-MAD-S 1.6 cooled 6 melts of about 101 atoms (starting temperature 3300 to 4100 K) at 73 to 91 K/ps, with its pressure corrected to DFT's, to 45% of their starting temperature, and then to 300 K in a few ps. VASP, in r²SCAN+rVV10 without spin, then relaxed each glass's atoms and volume at 0 K. Springs kept the hot anions from pairing. So fast a quench leaves more disorder than a real glass has, and the composition may really crystallise or unmix.", "cell": "Number 2 of 6. One cell's values scatter about the glass's.", "atoms_in_the_cell": {"Al": 14, "O": 63, "Zr": 21}, "structure": {"method": "A learned potential's quench, last relaxed in r²SCAN+rVV10 by our DFT code.", "cubic_cell_side_angstrom": 10.484, "positions_angstrom": {"Al": [[9.95, 4.57, 6.07], [0.9, 1.88, 1.21], [9.93, 7.12, 7.21], [1.89, 1.38, 8.95], [4.94, 4.98, 1.41], [7.4, 5.88, 5.83], [8.41, 1.72, 9.06], [8.08, 3.46, 4.27], [9.28, 4.27, 1.37], [0.48, 7.13, 1.07], [5.37, 9.03, 0.56], [8.59, 1.5, 1.49], [3.69, 2.43, 2.78], [1.99, 5.3, 6.23]], "O": [[1.4, 8.53, 0.07], [9.75, 10.46, 5.48], [1.05, 5.98, 10.36], [4.79, 0.15, 1.11], [7.69, 3.2, 8.18], [2.0, 5.23, 8.09], [6.27, 0.46, 6.15], [3.32, 3.61, 3.99], [10.18, 2.47, 8.59], [6.95, 6.83, 9.72], [7.84, 2.59, 0.19], [3.51, 0.09, 6.49], [9.07, 8.63, 7.99], [5.74, 9.08, 9.37], [5.88, 6.64, 5.31], [6.52, 4.16, 5.26], [4.31, 1.32, 4.02], [8.77, 5.1, 4.81], [4.56, 8.96, 3.6], [0.94, 7.78, 7.97], [8.95, 4.99, 10.24], [8.5, 0.87, 7.43], [1.39, 1.27, 4.98], [8.97, 0.43, 10.28], [3.04, 6.42, 5.18], [10.17, 1.06, 2.26], [0.43, 6.26, 5.71], [1.29, 7.01, 2.69], [4.89, 3.19, 1.77], [8.61, 7.38, 5.87], [6.4, 1.08, 9.05], [3.44, 0.5, 9.3], [4.42, 5.82, 8.49], [6.97, 5.72, 7.52], [7.02, 0.9, 2.0], [3.55, 4.25, 6.37], [9.73, 5.89, 1.97], [1.09, 0.65, 10.42], [3.65, 8.29, 8.05], [6.67, 5.14, 1.05], [2.03, 9.6, 2.62], [5.36, 3.55, 9.7], [9.79, 8.72, 3.38], [7.2, 9.32, 4.36], [2.48, 1.64, 1.84], [0.9, 0.02, 7.96], [1.0, 3.81, 5.87], [3.79, 8.26, 0.57], [9.74, 5.34, 7.69], [3.65, 5.53, 0.38], [7.21, 1.93, 4.45], [7.84, 6.78, 3.17], [2.08, 2.18, 7.39], [1.66, 8.82, 5.06], [4.76, 6.01, 2.94], [9.04, 2.96, 5.82], [4.84, 2.35, 7.19], [9.49, 7.98, 0.4], [0.15, 3.36, 0.77], [8.62, 3.24, 2.61], [2.22, 3.08, 9.66], [6.23, 8.77, 6.95], [6.52, 8.28, 1.6]], "Zr": [[0.01, 1.64, 6.6], [2.15, 9.13, 7.0], [6.1, 0.43, 3.8], [3.14, 2.13, 5.69], [4.58, 5.06, 4.77], [5.86, 1.83, 0.36], [3.72, 3.85, 8.46], [7.9, 6.87, 1.04], [0.45, 10.3, 3.8], [6.16, 7.73, 3.62], [5.74, 7.34, 8.19], [2.8, 7.92, 3.65], [6.86, 2.33, 6.57], [5.04, 10.43, 7.9], [10.18, 9.43, 9.54], [8.03, 9.55, 6.35], [0.42, 4.34, 9.26], [9.83, 6.87, 3.9], [2.75, 10.08, 0.77], [7.1, 4.71, 9.38], [2.8, 6.83, 9.64]]}}, "density": {"method": "The volume that VASP's r²SCAN+rVV10 gave after the learned potential's quench.", "known_error": "It was 4% from the measured density (root mean square) in 45 oxide glasses and dense films.", "g_per_cm3": 4.76}, "thermal_conductivity": {"method": "Calculated by the harmonic theory of Allen and Feldman, in r²SCAN+rVV10 without spin, by our plane-wave PAW DFT code. That relaxed the cell's atoms again at its volume, to 0.003 eV/Å, and found its force constants by perturbation theory, at 500 eV and Γ. They were interpolated to 4×4×4 wavevectors, with the long-ranged forces of the Born charges. A mode's diffusivity sums its couplings to the others by the heat flux, and we gave that sum's delta function a Gaussian's standard deviation of 1.3 meV, which is four spacings of the lower half of the modes. The modes have Bose–Einstein statistics, and the structure is frozen at every temperature. Anharmonicity, the long free paths of sound waves, any electrons' heat and a film's interfaces are left out.", "known_error": "It usually reads low, and it failed its check on films. For about 55 bulk oxide glasses at room temperature, it gave a median 0.8 of the measured value, and 0.65 to 1.1 for eight in ten. About a quarter of those were measured as diffusivities, which we multiplied by our own heat capacities. For 19 oxide and nitride films the median was 0.8 too, but that range was 0.5 to 1.6, and it predicted the changes between one laboratory's films no better than assuming none. In–Zn and In–Ga–Zn oxides read 0.45 to 0.75, and no oxide of Hf or Zr could be checked. Other temperatures are nearly unchecked, and the cold values can be much lower still, as Si₃N₄'s was at 100 K.", "at_300_k_w_per_m_k": 1.08, "along_x_y_and_z_at_300_k_w_per_m_k": [1.13, 1.1, 1.02], "by_temperature_w_per_m_k": {"100 K": 0.49, "150 K": 0.714, "200 K": 0.879, "250 K": 0.997, "300 K": 1.08, "400 K": 1.19, "500 K": 1.24, "600 K": 1.28}}, "dielectric_response": {"method": "Perturbation theory in r²SCAN+rVV10 by our DFT code, on a shifted 2×2×2 mesh, with the ions' part from the harmonic modes at Γ. One soft mode can dominate that part in a cell.", "known_error": "These weren't themselves checked against measurements. In 356 oxide cells both constants were a median 2% above those of a method in VASP, whose static constant erred by about 25% against measured oxides. That one was 1.6 to 1.8 times too high for five of nine films with much La or Zr, and only 0.4 to 0.6 of the four highest measured constants, those of Nb₂O₅, SrTa₂O₆, LaLuO₃ and a bismuth borate.", "electronic_dielectric_constant": 4.08, "static_dielectric_constant": 18.9, "mean_born_charges_e": {"Al": 3.0, "O": -2.34, "Zr": 5.01}}, "run_times": ["r²SCAN+rVV10 relaxation, perturbation theory with a field and Allen–Feldman sums in our DFT code (98 atoms): 419 s on 16 vCPUs (AMD EPYC)."]}